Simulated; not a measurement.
{"formula": "BiCdS2Br", "space_group": "C2/m", "property": "point defect", "of": {"defect": "Br vacancy"}, "method": {"name": "DD-RSH-CAM supercell at one k-point, with the atoms held where r²SCAN left them after a search in PBEsol, and corrected for its size", "program": "VASP 6.6.1, with our DFT code for the band gap and the permittivities, and pydefect 0.10.1 for the correction", "known_error": "Seven anion vacancies' levels were 0.2 eV from measured ones on average."}, "notes": ["Charges from +1 to −1 were calculated, in a supercell of 50 atoms whose images lie 9.7 Å apart. There, at one mean-value k-point, away from Γ, VASP relaxed seven defect structures with PBEsol, and then, with r²SCAN, the best at each charge that the defect held. A relaxation stops, often at its first step in the second functional, once it is predicted to gain under 4 meV more in the first or 8 meV in the second, and that gain is counted. One that runs out of steps may have up to 50 meV left. The size correction (after Kumagai and Oba) uses a static permittivity of 15 to 53 by axis.", "The remaining notes are on the crystal's structure and ground state.", "Without spin–orbit coupling, the gap in r²SCAN of a compound of Pb, Bi or Po can be far wider than the real one, as it is in PbTe and Bi₂Te₃.", "With spin–orbit coupling a gap in r²SCAN is usually too narrow, so it needn't be nearer the real one than the gap without."], "caution": "Some of these results are doubtful; see the notes after them.", "values": {"host_band_gap_eV": 2.87, "stable_charges": [1, -1], "further_charges_may_be_stable": true, "transition_levels": [{"charges": "+1/-1", "above_valence_band_eV": 2.49, "below_conduction_band_eV": 0.38}]}, "structure": {"cell": {"a": 13.073, "b": 4.03, "c": 9.656, "beta": 91.58}, "sites": [["Bi", "4i", 0.283, 0, 0.1941], ["Cd", "2a", 0, 0, 0], ["Cd", "2c", 0, 0, 0.5], ["S", "4i", 0.0812, 0, 0.7564], ["S", "4i", 0.3563, 0, 0.9464], ["Br", "4i", 0.3625, 0, 0.57]], "relaxed_in": "r²SCAN", "starting_structure": "a measured one from the Crystallography Open Database"}, "ground_state": {"method": "r²SCAN", "program": "our DFT code", "energy_above_hull_meV_per_atom": 0, "magnetic_order": "none"}, "notes_on_the_results": {"notes": ["VASP then ran DD-RSH-CAM on two of the defect's structures and on the perfect cell, with the atoms held. Those are the states that were stable in r²SCAN or might become so, and the hybrid hasn't tested any other charge. The valence-band top is the perfect cell's highest level, moved by r²SCAN's step from its k-point to the true top, and the gap of 2.9 eV is DD-RSH-CAM's by our DFT code. These values leave out spin–orbit coupling, which narrows the ground state's gap by 0.43 eV. DD-RSH-CAM's share of exact exchange falls from 100% at short range to 14% at long range, which is the inverse of the crystal's electronic permittivity, and is half way between at 0.4 Å.", "As the Fermi level rises through the gap, the defect's charge goes from +1 to −1. (+1/−1) lies 2.49 eV above the valence-band top and 0.38 eV below the conduction-band bottom. It takes more than one electron at once (negative U), and there the charge 0 lies 0.37 eV higher by a hydrogen-like estimate.", "Counting from the valence-band top, the study from r²SCAN's energies, in HSE06's gap of 2.6 eV, has (+1/−1) at 2.18 eV. That puts (+1/−1) 0.40 eV below HSE06's conduction-band bottom.", "At a charge of +1, its 2 nearest Cd (at first 2.80 Å away) move about 0.35 Å outwards. At a charge of −1, its 2 nearest Cd (at first 2.80 Å away) move about 0.9 Å inwards.", "The study in r²SCAN has these doubts, which the hybrid hasn't tested. With the Fermi level at the valence-band top, S on Br's site and a distant vacancy of S together cost 1.7 eV less, so there this vacancy may turn into such a pair."]}, "run_times": {"this_property": ["Our DFT code, r²SCAN DFPT permittivity and Born charges with their ground state (10 atoms, 60 k-points, further k-points of its own for the field's response): 37 s on 16 vCPUs (AMD EPYC).", "Our DFT code, RPA@r²SCAN dielectric matrix at one q-point with its ground state (10 atoms, 3 k-points, 1,061 empty bands, 150 eV screening cutoff): 30 s on 16 vCPUs (Intel Xeon).", "Our DFT code, DD-RSH-CAM single point (10 atoms, 48 k-points): 93 s on 16 vCPUs (Intel Xeon).", "Our DFT code, DD-RSH-CAM's screened stand-in single point with band energies (10 atoms, 48 k-points, bands at 1 k-point): 1.7 min on 16 vCPUs (Intel Xeon).", "Our DFT code, r²SCAN single point, 2 runs (10 atoms): 8 s (40 k-points) and 15 s (162 k-points) on 4 vCPUs (AMD EPYC).", "Our DFT code, HSE06 single point with band energies (10 atoms, 48 k-points, bands at 1 k-point): 42 s on 16 vCPUs (AMD EPYC).", "Our DFT code, r²SCAN single point with band energies (10 atoms, 96 k-points, bands at 4 k-points): 19 s on 4 vCPUs (Intel Xeon).", "Our DFT code, r²SCAN DFPT Γ-point phonons, permittivity and Born charges with their ground state (10 atoms, 60 k-points, further k-points of its own for the field's response): 53 s on 16 vCPUs (AMD EPYC).", "pydefect, finite-size charge corrections, 8 runs: 2 to 3 s each on 4 vCPUs, summing to 18 s.", "Its runs, timed or not, include those on the perfect crystal, and the semilocal search for the defect's structures."]}}